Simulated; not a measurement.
{"formula": "SrCaZnP2", "space_group": "Cmc2_1", "property": "point defect", "of": {"defect": "Cr on Zn's site"}, "method": {"name": "r²SCAN supercell at one k-point, searched from several starting structures in PBEsol, corrected for its size, and set against HSE06's band edges", "program": "VASP 6.6.1, with our DFT code for the band edges and the permittivity, and pydefect 0.10.1 for the correction", "known_error": "Twenty-nine levels of Ti to Cu, nearly all in tetrahedral semiconductors, were 0.2 eV from measured ones on average, but both in gaps of over 3.5 eV were 0.8 too high; formation energies were 0.5 eV off for Schottky and Frenkel pairs, nearly all in halides, and a like calculation of neutral oxygen vacancies was 0.8 eV off."}, "notes": ["Charges from +4 to −2 were calculated, in a supercell of 50 atoms whose images lie 11.0 Å apart. There, at one mean-value k-point, away from Γ, VASP relaxed 41 defect structures with PBEsol, and then, with r²SCAN, the best at each charge that the defect held. A relaxation stops, often at its first step in the second functional, once it is predicted to gain under 4 meV more in the first or 8 meV in the second, and that gain is counted. One that runs out of steps may have up to 50 meV left. The size correction (after Kumagai and Oba) uses a static permittivity of 15.1 to 17.3 by axis.", "Where Cr has a partly filled d or f shell, its levels are less sure, since r²SCAN misplaces such a shell."], "caution": "Some of these results are doubtful; see the notes after them.", "values": {"host_band_gap_eV": 1.0, "stable_charges": [1, 0, -1], "transition_levels": [{"charges": "+1/0", "above_valence_band_eV": 0.19, "below_conduction_band_eV": 0.81}, {"charges": "0/-1", "above_valence_band_eV": 0.7, "below_conduction_band_eV": 0.31}], "formation_energy_with_fermi_level_at_valence_band_top_eV": {"+3": 0.91, "+2": 0.33, "+1": 0.27, "0": 0.47, "-1": 1.16}, "formation_energy_with_fermi_level_in_mid_gap_eV": 0.47, "growth_for_these_energies": {"favours_the_defect": "most", "chemical_potentials_from_elements_at_0_K_eV": {"Cr": -0.12, "Zn": -0.55}, "in_equilibrium_with": ["the phases into which the crystal would decompose, in its place", "solid Ca₂ZnP₂ (structure by analogy)", "solid Sr₂ZnP₂ from Alexandria", "solid CaCr₂P₂ from our own calculations", "solid SrCa₂P₂ from Alexandria"]}, "unpaired_electrons": {"+1": 3, "0": 4, "-1": 5}, "capture_of_a_carrier": {"charge_before": -1, "captures": "hole", "zero_phonon_line_eV": 0.7, "relaxation_energy_eV": 0.29, "mean_phonon_energy_meV": 28, "huang_rhys_factor": 10.3, "classical_barrier_to_nonradiative_capture_eV": 0.14, "emission_peak_if_radiative_eV": 0.41, "emission_width_at_300_K_eV": 0.3}}, "structure": {"cell": {"a": 4.075, "b": 16.369, "c": 7.348}, "sites": [["Sr", "4a", 0, 0.0315, 0], ["Ca", "4a", 0, 0.2065, 0.33], ["Zn", "4a", 0, 0.3789, 0.1061], ["P", "4a", 0, 0.171, 0.7285], ["P", "4a", 0, 0.4235, 0.7988]], "relaxed_in": "r²SCAN", "starting_structure": "a calculated one, made by putting other elements into a structure from the Materials Project or the Crystallography Open Database and relaxing it with the learned potential PET-OMat"}, "ground_state": {"method": "r²SCAN", "program": "our DFT code", "energy_above_hull_meV_per_atom": 62, "magnetic_order": "none"}, "notes_on_the_results": {"notes": ["Aligned by the mean electrostatic potential, HSE06's valence-band top lies 0.29 eV below r²SCAN's, and its conduction-band bottom 0.11 eV above r²SCAN's, whose gap is 0.60 eV with the supercell's settings. Unless it is said below, a deep level stays put while those edges move, so its depth changes by that edge's shift.", "At a charge of +1, with three unpaired electrons and 87% of the atoms' spin on one Cr, it has 4 P at 2.37 to 2.73 Å, where Zn had 3 P at 2.37 Å, and lies 0.5 Å off the site. At a charge of 0, with four unpaired electrons and 91% of the atoms' spin on one Cr, it has 3 P at 2.42 to 2.47 Å, where Zn had 3 P at 2.37 Å, and lies 0.4 Å off the site. At a charge of −1, with five unpaired electrons and 91% of the atoms' spin on one Cr, it has 4 P at 2.49 to 2.98 Å, where Zn had 3 P at 2.37 Å, and lies 0.4 Å off the site.", "These energies put the crystal 29 meV per atom above its competing phases of other formulas, which is within the functional's error, so it is taken as level with them, which narrows the chemical potentials' range or fixes them.", "At a charge of −1 the defect can capture a hole from the valence-band top, which frees 0.70 eV. The atoms then move, by 1.8 amu^½ Å in mass-weighted distance, and give 0.29 eV to phonons, so the emission peaks at 0.41 eV. Of that relaxation, 0.11 eV is the correction for the cell's size, mostly for the ions' polarisation beyond it. The motion and its forces are only those within the cell. By the forces that set off that motion, the phonons' mean energy is 28 meV, and so the Huang–Rhys factor is 10. That makes the band 0.21 eV wide at half its height in the cold, and 0.30 eV at 300 K. The two states' parabolas cross 0.14 eV up, which is the classical barrier to capture without light. Any error in HSE06's gap passes into these energies. Stiff modes rule the phonons' mean energy, so the Huang–Rhys factor is a lower bound. This isn't the light of a transition within Cr's own d or f shells, which wasn't calculated. In our tests in GaN, this method's emission peaks were 0.15 to 0.9 eV too low.", "With the Fermi level at the valence-band top, the formation energy is 1.74 eV at a charge of +4 and 5.33 eV at −2. By these runs those charges are never stable, and in a larger cell the defect may not keep them.", "At a charge of +3 and +2, where it isn't stable, the last carriers may be the band's own, which only so small a cell holds near the defect. The level (+1/0) lies inside r²SCAN's own valence band, and would leave the gap if it moved with that edge to HSE06's. Only the nearest neighbours are listed, so longer bonds may be left out.", "The remaining notes are on the crystal's structure and ground state.", "The crystal lies 62 meV per atom above another structure of this formula, one from OQMD in space group Cmc2_1 too but with its atoms arranged differently.", "At its size, the gap in r²SCAN is typically 20 to 40% too narrow, by our tests, and can be under half the real one."]}, "run_times": {"this_property": ["Our DFT code, r²SCAN single point (10 atoms, 48 k-points): 10 s on 4 vCPUs (AMD EPYC).", "Our DFT code, HSE06 single point with band energies (10 atoms, 80 k-points, bands at 2 k-points): 1.7 min on 16 vCPUs (AMD EPYC).", "Our DFT code, r²SCAN single point with band energies (10 atoms, 80 k-points, bands at 4 k-points): 14 s on 4 vCPUs (AMD EPYC).", "Our DFT code, r²SCAN DFPT Γ-point phonons, permittivity and Born charges with their ground state (10 atoms, 120 k-points, 630-point k-mesh for the density and further k-points of its own for the field's response): 1.8 min on 16 vCPUs (AMD EPYC).", "pydefect, finite-size charge corrections, 42 runs: 2 to 3 s each on 4 vCPUs (AMD EPYC), summing to 90 s.", "Its runs, timed or not, include those on the perfect crystal, and any on an element, but not those behind its hull of competing phases."]}}